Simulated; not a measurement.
{"formula": "HfTiGa2", "space_group": "P4/mmm", "property": "Bader charges", "method": {"name": "r²SCAN, with Bader's analysis of the density", "program": "our DFT code", "known_error": "In our tests on over 100 crystals, our DFT code's and VASP's mean charges of an element differed by 0.01 e in the median, and by about 0.3 e at most, in perchlorates, where our DFT code's match a calculation with all the electrons."}, "notes": ["A Bader charge is not an oxidation state: in a salt it's usually smaller, and in an alloy it also counts how the atoms share the space.", "Our own script averages the atoms' charges, and gives any maximum of the density on a bond between two like atoms of a non-metal or metalloid to those atoms.", "Electrons between the atoms, as in an electride, count as an atom's unless the density has a maximum there.", "The values leave out spin–orbit coupling."], "caution": "The crystal's structure or ground state is in some doubt; see the notes after the results.", "values": {"mean_charges_e": {"Hf": 0.95, "Ti": 0.95, "Ga": -0.95}, "mean_basin_volumes_Å3": {"Hf": 16.1, "Ti": 12.2, "Ga": 19.5}}, "structure": {"cell": {"a": 4.089, "c": 4.026}, "sites": [["Hf", "1a", 0, 0, 0], ["Ti", "1c", 0.5, 0.5, 0], ["Ga", "2e", 0, 0.5, 0.5]], "relaxed_in": "r²SCAN", "starting_structure": "a calculated one from the Alexandria database"}, "ground_state": {"method": "r²SCAN", "program": "our DFT code", "energy_above_hull_meV_per_atom": 89, "magnetic_order": "antiferromagnetic"}, "notes_on_the_results": {"notes": ["The remaining notes are on the crystal's structure and ground state.", "Only some starts reach its moments, and DFT often gives such a metal moments that the real one lacks, so this one's may not be real."]}, "run_times": {"this_property": ["Our DFT code, r²SCAN single point with Bader charges (8 atoms, 1,536 k-points, spin-polarised): 65 s on 16 vCPUs (AMD EPYC)."]}}